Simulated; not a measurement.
{"formula": "Ba2MgBi2", "space_group": "Cmc2_1", "property": "dielectric response", "method": {"name": "r²SCAN perturbation theory for the field, and r²SCAN+rVV10 finite displacements for the vibrations, at 0 K", "program": "dft", "known_error": "In our tests against measurements, in r²SCAN, electronic permittivities of main-group and closed-shell compounds were typically 4% too high (65 crystals), and static ones under 20 were 4% off (85, mostly measured at room temperature)."}, "notes": ["In our tests on crystals that have gaps under 1.5 eV and no Pb or Bi, the electronic permittivity was up to 40% off.", "The indices and the reflectance, at normal incidence, hold well below the gap and above the vibrations, and the polarisability is by Clausius and Mossotti's relation. A single permittivity is a mean over directions, and the single index and the reflectance follow from the mean electronic permittivity. The principal indices are listed lowest first, and the birefringence is their spread.", "Tensors have x along a and y in the plane of a and b, and a Born tensor is that of the atom at its site's listed position, with a row for each direction of the field. An element's sites are numbered in the structure's order.", "The listed frequencies are harmonic, at Γ and transverse, with each degenerate set given once. Stability away from Γ wasn't calculated.", "The static permittivity is for a cell that keeps its shape, so it leaves out any part from a piezoelectric strain.", "The remaining notes are on the crystal's structure and ground state.", "The ground state's two gaps alone don't show whether spin–orbit coupling has inverted the bands.", "Without spin–orbit coupling, the gap in r²SCAN+rVV10 of a compound of Pb, Bi or Po can be far wider than the real one, as it is in PbTe and Bi₂Te₃.", "With spin–orbit coupling a gap in r²SCAN+rVV10 is usually too narrow, unless the bands are inverted, so it needn't be nearer the real one than the gap without."], "caution": "Some of these results are doubtful; see the notes after them.", "structure": {"cell": {"a": 4.996, "b": 18.659, "c": 8.538}, "sites": [["Ba", "4a", 0, 0.0325, 0], ["Ba", "4a", 0, 0.205, 0.3254], ["Mg", "4a", 0, 0.4076, 0.148], ["Bi", "4a", 0, 0.1686, 0.7278], ["Bi", "4a", 0, 0.4372, 0.7929]], "relaxed_in": "r²SCAN+rVV10", "starting_structure": "a calculated one from the Open Quantum Materials Database"}, "values": {"static_permittivity": 16.2, "electronic_permittivity": 10.1, "ionic_permittivity": 6.07, "refractive_index": 3.17, "principal_refractive_indices": [3.126, 3.175, 3.223], "birefringence": 0.097, "reflectance_below_the_gap": 0.271, "electronic_polarisability_Å3_per_formula_unit": 35.7, "static_permittivity_tensor": [[16.0, 0, 0], [0, 16.4, 0], [0, 0, 16.0]], "electronic_permittivity_tensor": [[10.4, 0, 0], [0, 9.77, 0], [0, 0, 10.1]], "born_charges_e": [{"site": "Ba1", "mean": 2.09, "tensor": [[2.34, 0, 0], [0, 1.39, -0.11], [0, -0.13, 2.55]]}, {"site": "Ba2", "mean": 2.48, "tensor": [[2.35, 0, 0], [0, 3.19, -0.62], [0, -0.66, 1.89]]}, {"site": "Mg", "mean": 1.72, "tensor": [[2.05, 0, 0], [0, 1.46, -0.1], [0, 0.22, 1.64]]}, {"site": "Bi1", "mean": -3.11, "tensor": [[-3.42, 0, 0], [0, -3.12, -0.17], [0, -0.04, -2.79]]}, {"site": "Bi2", "mean": -3.17, "tensor": [[-3.32, 0, 0], [0, -2.92, 0.47], [0, 0.07, -3.28]]}], "infrared_active_frequencies_cm-1": [41, 47, 52, 56, 64, 68, 75, 76, 78, 79, 91, 93, 94, 97, 97, 98, 107, 140, 167, 212, 216, 218], "permittivity_that_each_adds": [0.11, 0.11, 0.0, 0.03, 0.08, 0.05, 0.19, 0.2, 0.66, 0.2, 0.11, 0.04, 0.86, 0.91, 0.03, 1.32, 0.12, 0.5, 0.03, 0.14, 0.03, 0.34], "other_optical_frequencies_cm-1": [46, 67, 80, 81, 219], "highest_polar_longitudinal_frequency_cm-1": 229}, "ground_state": {"method": "r²SCAN+rVV10", "program": "dft", "energy_above_hull_meV_per_atom": 0, "magnetic_order": "none"}, "notes_on_the_results": {"notes": ["The least direct gap is only 0.85 eV in r²SCAN+rVV10, whose gaps are usually too narrow, and spin–orbit coupling is left out, so the electronic permittivity and the figures that follow from it may be far off.", "Of the 6.07 that the ions add to the mean permittivity, 1.32 comes from the vibration at 98 cm⁻¹ (kinetic energy 60% Ba and 40% Bi), 0.91 from that at 97 cm⁻¹ (57% Ba and 41% Bi) and 0.86 from that at 94 cm⁻¹ (73% Ba and 27% Bi). The lowest vibration that adds 0.1 or more is at 41 cm⁻¹ (68% Bi and 31% Ba), and adds 0.11. The polar vibrations' mean frequency, weighted by what each adds and taken over inverse squares, is 89 cm⁻¹.", "The lowest optical vibration's kinetic energy is 68% Bi and 31% Ba, and the highest one's 94% Mg.", "Spin–orbit coupling may invert the bands, and these values, which leave it out, could then be far off."]}, "run_times": {"this_property": ["r²SCAN+rVV10 finite-difference Γ-point phonons with their ground state (10 atoms, 60 k-points): 62 s on 16 vCPUs (AMD EPYC).", "r²SCAN DFPT permittivity and Born charges with their ground state (10 atoms, 60 k-points, 540-point k-mesh for the density and further k-points of its own for the field's response): 2.7 min on 16 vCPUs (AMD EPYC).", "Together these used 59 vCPU-minutes."]}}